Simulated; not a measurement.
{"formula": "Sc6MgZn5", "space_group": "Immm", "property": "optical response and colour of a metal", "method": {"name": "r²SCAN", "program": "dft", "known_error": "In our tests on 21 metals, its reflectance near 633 nm missed the measured one by 4 percentage points in the median, but by 19 to 28 in copper, TiN and AuAl₂, and in an earlier test by 38 in VN."}, "notes": ["The spectrum is that of independent particles, without local fields or spin–orbit coupling. The free electrons' damping isn't calculated, but taken as 0.1 eV. The transitions between bands are smeared by 0.1 eV, and their lifetimes, which would smooth peaks and dips, are left out.", "A reflectance is a flat surface's at normal incidence, and the colour is that of its mirror reflection in daylight. They and ε are means over polarisations. The film is free-standing and has that mean ε, and the sunlight is AM1.5G. The sphere is far smaller than the wavelength, and a value for a range is a mean over photon energy.", "The lowest plasmon is taken as the first energy at which ε₁ rises through zero with an ε₂ under 2, or under 5 if that zero is sharp. The strongest peak of energy loss can lie far higher. Over 8 eV ε₁ often grazes zero, so the plasmon can be many eV wide, and another zero could have counted. Its energy hasn't been tested against measurement."], "values": {"unscreened_plasma_energy_of_free_electrons_eV": 3.47, "least_unscreened_plasma_energy_over_polarisations_eV": 3.3, "polarisation_of_plasmon_and_onset": "none, as they are those of the mean ε", "lowest_plasmon_eV": 13.09, "interband_onset_eV": null, "reflectance_percent": {"450 nm": 49, "550 nm": 51, "633 nm": 51, "650 nm": 51}, "permittivity_at_633_nm": {"ε1": 0.65, "ε2": 17}, "interband_ε2": {"0.5 eV": 14, "0.75 eV": 4.3, "1 eV": 11, "1.25 eV": 21, "1.5 eV": 21, "2 eV": 17, "3 eV": 11, "5 eV": 8.1}, "colour_CIELAB": {"L*": 76, "a*": 0, "b*": 1, "C*": 1}, "sunlight_absorbed_by_an_opaque_piece_percent": 47, "daylight_through_a_10_nm_film_percent": 28, "width_of_hyperbolic_range_eV": 0.0, "absorption_of_a_small_sphere_in_water_um2_per_um3": {"400 to 700 nm": 18, "700 to 1350 nm": 6.2}, "mean_interband_ε2_from_800_to_2500_nm": 14}, "structure": {"cell": {"a": 4.761, "b": 6.742, "c": 14.308}, "sites": [["Sc", "4g", 0, 0.263, 0], ["Sc", "8l", 0, 0.244, 0.3283], ["Mg", "2b", 0, 0.5, 0.5], ["Zn", "2c", 0.5, 0.5, 0], ["Zn", "4i", 0, 0, 0.1566], ["Zn", "4j", 0.5, 0, 0.3343]], "relaxed_in": "r²SCAN", "starting_structure": "a calculated one from the Alexandria database"}, "ground_state": {"method": "r²SCAN", "program": "dft", "energy_above_hull_meV_per_atom": 12, "magnetic_order": "none"}, "notes_on_the_results": {"notes": ["The free electrons' plasma energy is 3.47 eV (3.3 along a, 3.5 along b and 3.6 along c). The mean ε₁ first rises through zero at 0.90 eV, but with an ε₂ of 7.7 that is too damped to count as a plasmon. The lowest zero that is sharp, or has little loss, is the plasmon at 13.09 eV.", "Up to 8 eV, the mean ε₂ of the transitions between bands has local peaks of 22 at 1.4 eV and 12 at 5.9 eV. It is already over 1 at 0.3 eV, the lowest energy that is looked at, so no onset is given. A clear window, in which it stays under 1 just above the plasmon, is looked for only where the plasmon lies under 5 eV.", "Between 0.5 and 5 eV, a small sphere of it in water absorbs with its most prominent peak at 0.87 eV, where its cross-section for each volume is 13 μm² per μm³ and ε is −4.1 + 6.6i for the polarisation that absorbs most. By 5 eV that cross-section has risen further, to 53. The sphere's plasmon needs ε₁ near −3.5 and a small ε₂.", "From 2.05 eV to 2.21 eV, ε₁ is negative for one polarisation and positive for another, and that is the widest of several such stretches. But to count as hyperbolic it has to be larger in size than ε₂ in both, and no such range is 0.05 eV wide. Within that stretch it comes nearest at 2.14 eV, where ε is 0.55 + 16i along a, −0.58 + 17i along b and 0.13 + 16i along c."]}, "run_times": {"this_property": ["r²SCAN single point with independent-particle optics (12 atoms, 243 k-points, 167 bands, k·p interpolation between the k-points): 1.8 min on 4 vCPUs (AMD EPYC)."]}}